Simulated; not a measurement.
{"step": "SiFN(CH3)2* → N(CH3)2* + SiF*", "face": "CoSi₂(111)", "about": "Part of a network of reactions for the thermal atomic layer deposition of CoSi2 on itself. The slab was cut from the crystal at rev-vdW-DF2's lattice (a = 5.349 Å), and is 10.7 Å thick, with its lowest 50% of atoms held and Si outermost. In rev-vdW-DF2 it had the lowest surface energy of 18 endings of 9 low-index faces that aren't polar, each in its smallest cell, at chemical potentials midway between those of the film's equilibria with its two neighbouring solids. In rev-vdW-DF2's tests of this slab with Cl, CO and an adatom, a finer k-mesh than the energies' moved an energy of adsorption by up to 0.02 eV (1.6%), a wider cell (where the site was the same) by 0.01 eV (1.2%), and more held layers by 0.09 eV (7.5%), where the percentages are of those energies' mean size.", "method": "Plane-wave PAW DFT in our DFT code. rev-vdW-DF2 made the structures and vibrations, from starts that learned potentials proposed, and r²SCAN+rVV10, optB88-vdW and RPBE are single points on those structures. optB88-vdW is close kin to rev-vdW-DF2, so their agreement shows little, and RPBE has no dispersion, so it binds large fragments too weakly. A star marks what is adsorbed. Each fragment is alone in its cell on a clean face, where a film that grows is crowded and rough. Energies are electronic, with no zero-point energy unless they say so. The slab is Co36Si72, with its lowest 54 atoms held, in a cell of 1.12 nm² by 27.5 Å, with a dipole correction. Its k-mesh is 2×2 shifted for structures and 3×3 shifted for energies, which are extrapolated from a Gaussian smearing of 0.2 eV. Each energy had a search for lower electronic states. rev-vdW-DF2's also tested for a magnet, and the other methods have spin only where it found one. Wavenumbers are with the slab held still, so by the reduced mass the stretch of a bond to one of its atoms is too low, by up to about half where that atom is much the lighter. Reactants and products are each at their lowest found, and apart, from runs that aren't among those timed here. Atoms count as bonded within 1.22 times the sum of their covalent radii plus 0.1 Å, and hollows of different stacking aren't told apart.", "search": "The learned potential PET-MAD began 18 scans and 40 guesses with the bonds half made, and refined the lowest, which it also tried at 24 other places. Another learned potential climbed from 32 copies of the lowest tops. DFT tried 1 of the lowest paths, and a lower one may exist. Moves between sites and conformers are taken to be faster than the step. One calculator jumped between all these structures, which is the likely cause of any warning on its trajectory's energy.", "known_errors": ["Against 15 barriers of small molecules on Ru, Rh, Ir and NiAl, derived from measurements (three are those of functionals that match molecular beams, one of them RPBE), the mean absolute error was 0.41 eV (46% of the mean size) in rev-vdW-DF2, 0.50 (55%) in r²SCAN+rVV10, 0.35 (39%) in optB88-vdW and 0.16 (18%) in RPBE. On average rev-vdW-DF2 put the 7 from the gas 0.56 eV (77%) too low, the 5 splittings on the surface 0.29 eV (31%) too low and the 3 recombinations 0.28 eV (22%) too high. In rev-vdW-DF2, 29 differences between them of over 0.2 eV (0.87 on average) were 58% off, and 86% had the right sign. So rev-vdW-DF2 missed our pass mark (0.2 eV and 25%, with differences under 50% off and 85% right in sign). RPBE met it. Trends between faces are barely tested. No measured case had a halogen, a precursor or a large ligand, or was on Mo or a silicide.", "A random 162 steps were searched again on PET-MAD alone, about three times as hard and from another seed. In rev-vdW-DF2 its top was over 0.1 eV lower (about 14% of a typical barrier) in 24, and that much higher in 11. Only 10 of the lower ones were converged saddles that lead to the products, and those were at most 0.5 eV lower.", "As a test of the program alone, VASP made r²SCAN+rVV10 single points on the same structures for 1099 steps of smaller fragments without spin. Its barriers differed from our DFT code's by a mean 0.004 eV (0.6% of their mean size), and by at most 0.03."], "outcome": "The top is a saddle that was converged on DFT's forces, with a negative curvature along its mode. DFT relaxations from its two sides gave the structures before and after it. Those could stop at 0.05 eV/Å, so either may be a shelf and no true minimum.", "top_above_the_reactants_eV": {"rev-vdW-DF2": 0.47, "r²SCAN+rVV10": 0.43, "optB88-vdW": 0.57, "RPBE": 0.28, "range": "0.29 eV, 66% of their mean size (0.14 eV without RPBE)"}, "reaction_energy_eV": {"rev-vdW-DF2": 0.08, "r²SCAN+rVV10": -0.18, "optB88-vdW": 0.23, "RPBE": -0.04, "range": "0.41 eV, 309% of their mean size (0.41 eV without RPBE)", "signs": "differ"}, "rates": {"about": "By transition-state theory, at kT/h over the highest in free energy of the top and the two sides, with no tunnelling, diffusion or count of equivalent paths. Where two fragments meet, a constant is per site, and is to be multiplied by both coverages. The adsorbate's atoms vibrate harmonically on a rigid slab, with imaginary modes and those under 50 cm⁻¹ raised to that, which understates the entropy of what is loosely bound.", "°C": [200, 300, 400], "forward": {"rev-vdW-DF2_zero_point_change_to_the_top_eV": -0.04, "rev-vdW-DF2_prefactor_over_the_top_at_300_°C_per_s": "6.5e+12", "log10_rate_constant_per_s": {"rev-vdW-DF2": [8.2, 9.1, 9.6], "r²SCAN+rVV10": [8.6, 9.4, 9.9], "optB88-vdW": [7.2, 8.2, 8.9], "RPBE": [10.3, 10.7, 11.1], "range": [3.1, 2.5, 2.2], "range_without_RPBE": [1.4, 1.2, 1.0]}}, "backward": {"rev-vdW-DF2_zero_point_change_to_the_top_eV": -0.04, "rev-vdW-DF2_prefactor_over_the_top_at_300_°C_per_s": "1.5e+13", "log10_rate_constant_per_s": {"rev-vdW-DF2": [9.3, 10.0, 10.5], "r²SCAN+rVV10": [7.0, 8.1, 8.9], "optB88-vdW": [10.0, 10.6, 11.0], "RPBE": [10.1, 10.7, 11.1], "range": [3.1, 2.6, 2.2], "range_without_RPBE": [3.0, 2.5, 2.1]}}}, "in_rev-vdW-DF2": {"apart": {"SiFN(CH3)2*": "N to 1 Si; Si to 1 Co and 3 Si", "N(CH3)2*": "N to 1 Co and 1 Si", "SiF*": "Si to 3 Co and 4 Si"}, "along_the_path": {"before": {"eV_against_the_top_on_the_structures_mesh": -0.13, "parting_N5–Si10_Å": 1.95, "bonded": "N to 1 Si; Si to 2 Co and 4 Si"}, "top": {"eV_against_the_top_on_the_structures_mesh": 0.0, "parting_N5–Si10_Å": 2.46, "bonded": "N to 1 Si; Si to 3 Co and 4 Si"}, "after": {"eV_against_the_top_on_the_structures_mesh": -0.09, "parting_N5–Si10_Å": 3.07, "bonded": "N to 1 Si; Si to 3 Co and 4 Si"}}, "at_the_top": {"bonds_to_the_slab_Å": {"N5–Si(s)": [1.79], "Si10–Si(s)": [2.48, 2.5, 2.5, 2.6], "Si10–Co(s)": [2.48, 2.49, 2.73]}, "own_bonds_Å": {"C1–N5": 1.46, "N5–C6": 1.46, "Si10–F11": 1.63}, "bader_charge_e": -0.44, "bader_charges_e": {"C1": 0.32, "N5": -1.38, "C6": 0.32, "Si10": 1.09, "F11": -0.86}, "work_function_eV": {"clean": 5.15, "with_it": 4.7}, "d_band_centre_of_the_bonded_atoms_when_clean_eV": -1.26, "largest_move_of_a_slab_atom_Å": 0.36, "wavenumbers_cm-1": "81i 98 107 118 143 163 197 209 219 250 283 286 357 539 793 913 1030 1067 1117 1132 1218 1379 1403 1417 1425 1432 1444 2883 2888 2957 2960 2996 2997", "structure_Å": "C1 0.00 0.00 2.77; H2 -0.89 0.40 2.26; H3 -0.11 -1.10 2.86; H4 0.05 0.43 3.78; N5 1.21 0.35 2.03; C6 2.42 0.00 2.77; H7 3.31 0.39 2.25; H8 2.37 0.43 3.78; H9 2.53 -1.10 2.85; Si10 1.21 2.57 0.97; F11 1.21 3.06 2.52; Si(s) 1.21 0.21 0.24; Si(s) 1.21 2.72 -1.62; Co(s) -0.51 1.61 -0.54; Co(s) 2.93 1.61 -0.54; Co(s) 1.21 4.80 -0.61; Si(s) 3.16 3.81 0.03; Si(s) -0.74 3.81 0.03"}}, "run_times": ["a search for a fragment's poses with the learned potential PET-MAD (119 atoms): 714 s on 16 vCPUs (AMD EPYC).", "a search for a step's saddles with the learned potential PET-MAD (119 atoms): 3,113 s on 16 vCPUs (Intel Xeon).", "rev-vdW-DF2 search for a saddle and its ends in our DFT code, with the learned potential PET-MAD choosing the steps (119 atoms): 307 s on 16 vCPUs (AMD EPYC).", "rev-vdW-DF2 relaxation of a slab in our DFT code (108 atoms): 32 s on 16 vCPUs (AMD EPYC).", "rev-vdW-DF2 single point on a slab in our DFT code, with a search for lower electronic states, 3 runs (108 to 119 atoms): 19 to 297 s each on 16 vCPUs (AMD EPYC).", "r²SCAN+rVV10 single point on a slab in our DFT code, with a search for lower electronic states, 2 runs (108 to 119 atoms): 115 to 539 s each on 16 vCPUs (AMD EPYC, Intel Xeon).", "optB88-vdW single point on a slab in our DFT code, with a search for lower electronic states, 2 runs (108 to 119 atoms): 45 to 59 s each on 16 vCPUs (AMD EPYC).", "RPBE single point on a slab in our DFT code, with a search for lower electronic states, 2 runs (108 to 119 atoms): 34 to 110 s each on 16 vCPUs (AMD EPYC, Intel Xeon).", "searches for saddles and their ends with a learned potential, and not DFT (119 atoms): 21 s on one shared H100.", "rev-vdW-DF2 force constants of an adsorbate by finite differences in our DFT code, 2 runs (119 atoms): 987 to 1,018 s each on 16 vCPUs (AMD EPYC, Intel Xeon)."]}